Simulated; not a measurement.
{"formula": "SrAs", "space_group": "P-62m", "property": "surface energy and band edges", "of": {"face": "(1 1 -2 0)", "terminations": ["Sr, with 2 Sr at 0.27 Å and 6 As at 1.56 Å beneath it as cut", "2 Sr, with Sr at 0.26 Å and 6 As at 1.46 Å beneath it as cut"]}, "method": {"name": "r²SCAN+rVV10 on a slab, with HSE06 for the band edges that are marked so", "program": "dft", "known_error": "In our tests on ten faces, ionisation energies were on average 0.4 eV off in HSE06 and 0.8 in r²SCAN, and up to 1.1 and 1.7 too low (MgO), and seven faces' affinities 0.3 and 0.4 eV off on average, and up to 0.9 and 1.2; the surface energy is untested."}, "notes": ["The band edges are the crystal's own, and leave out the face's states in the gap, which either side may hold.", "The cut breaks 13.5 Sr–As (3.13 to 3.23 Å) bonds per nm², for the two new faces together.", "The slab's two sides differ, so its energy and stress are their means, and any pair of numbers is in the order of the terminations.", "The slab is bare and stoichiometric. A learned potential (PET-OMat) chose its cut and starting positions, from which r²SCAN+rVV10 relaxed it, with its middle held. A reconstruction may have been missed."], "caution": "The crystal's structure or ground state is in some doubt; see the notes after the results.", "values": {"mean_surface_energy_J_per_m2": 0.8, "ionisation_energy_eV": [1.85, 2.12], "electron_affinity_eV": [1.53, 1.81], "ionisation_energy_hse06_eV": [1.98, 2.26], "electron_affinity_hse06_eV": [1.32, 1.6], "filled_surface_states_above_valence_top_eV": 0.11, "mean_tensile_surface_stress_averaged_over_directions_N_per_m": 0.3, "outer_atoms_move_out_from_slab_middle_A": [{"Sr": -0.23}, {"Sr": -0.3}]}, "structure": {"cell": {"a": 8.268, "c": 6.188}, "sites": [["Sr", "3f", 0.3116, 0, 0], ["Sr", "3g", 0.646, 0, 0.5], ["As", "2e", 0, 0, 0.298], ["As", "4h", "1/3", "2/3", 0.2076]], "relaxed_in": "r²SCAN+rVV10", "starting_structure": "a calculated one from the Materials Project", "slab": {"atoms": 60, "thickness_A": 20.7, "surface_cell": {"a": 6.19, "b": 14.32, "gamma": 90.0}}}, "ground_state": {"method": "r²SCAN+rVV10", "program": "dft", "energy_above_hull_meV_per_atom": 0, "magnetic_order": "none"}, "notes_on_the_results": {"notes": ["The remaining notes are on the crystal's structure and ground state.", "In r²SCAN+rVV10, a gap as narrow as this crystal's is often half the real one, or less."]}, "run_times": {"this_property": ["The learned potential PET-OMat, first guess at the structure, which DFT may not use (12 atoms): 8 s on 4 vCPUs (Intel Xeon).", "The learned potential PET-OMat, screening and relaxations of candidate slabs, 3 runs (at most 128 atoms): from 40 s (1 face) to 4.6 min (12 faces) on 16 vCPUs, summing to 6.2 min.", "r²SCAN+rVV10 single point, 20 runs: from 17 s (36 atoms, 6 k-points, cell with vacuum) to 11 min (120 atoms, 24 k-points, cell with vacuum) on 16 vCPUs (AMD EPYC), summing to 44 min.", "r²SCAN+rVV10 single point, 3 runs: from 27 s (12 atoms, 90 k-points) to 37 s (12 atoms, 96 k-points) on 4 vCPUs (AMD EPYC), summing to 97 s.", "r²SCAN+rVV10 relaxation in a fixed cell, 10 runs (cell with vacuum): from 30 s (24 atoms, 12 k-points, 6 steps) to 5.9 min (72 atoms, 6 k-points, 12 steps) on 16 vCPUs (AMD EPYC), summing to 21 min.", "r²SCAN+rVV10 single point with band energies, 3 runs (cell with vacuum): from 95 s (36 atoms, 63 k-points, bands at 16 k-points) to 10 min (120 atoms, 6 k-points, bands at 14 k-points) on 16 vCPUs (AMD EPYC), summing to 13 min.", "r²SCAN+rVV10 single point with band energies (12 atoms, 80 k-points, bands at 1 k-point): 14 s on 4 vCPUs (AMD EPYC).", "HSE06 single point with band energies (12 atoms, 80 k-points, bands at 1 k-point): 35 s on 16 vCPUs (AMD EPYC).", "HSE06 single point, 4 runs (cell with vacuum): from 92 s (24 atoms, 12 k-points) to 9.0 min (72 atoms, 4 k-points) on 16 vCPUs (AMD EPYC), summing to 16 min.", "Together these used 27 vCPU-hours.", "These runs were for 4 cuts of its faces together."]}}